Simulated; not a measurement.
{"formula": "YNi4Cd", "space_group": "F-43m", "property": "optical response and colour of a metal", "method": {"name": "r²SCAN", "program": "dft", "known_error": "In our tests on 21 metals, its reflectance near 633 nm missed the measured one by 4 percentage points in the median, but by 19 to 28 in copper, TiN and AuAl₂, and in an earlier test by 38 in VN."}, "notes": ["The spectrum is that of independent particles, without local fields or spin–orbit coupling. The free electrons' damping isn't calculated, but taken as 0.1 eV. The transitions between bands are smeared by 0.1 eV, and their lifetimes, which would smooth peaks and dips, are left out.", "A reflectance is a flat surface's at normal incidence, and the colour is that of its mirror reflection in daylight. They and ε are means over polarisations. The film is free-standing and has that mean ε, and the sunlight is AM1.5G. The sphere is far smaller than the wavelength, and a value for a range is a mean over photon energy.", "These are the figures of the magnetic order that is given, and can change much with that order. The plasma energy and colour can be far off if the moments are false.", "The lowest plasmon is taken as the first energy at which ε₁ rises through zero with an ε₂ under 2, or under 5 if that zero is sharp. The strongest peak of energy loss can lie far higher. Over 8 eV ε₁ often grazes zero, so the plasmon can be many eV wide, and another zero could have counted. Its energy hasn't been tested against measurement."], "caution": "The crystal's structure or ground state is in some doubt; see the notes after the results.", "values": {"unscreened_plasma_energy_of_free_electrons_eV": 3.39, "lowest_plasmon_eV": 8.78, "interband_onset_eV": null, "reflectance_percent": {"450 nm": 45, "550 nm": 60, "633 nm": 67, "650 nm": 68}, "permittivity_at_633_nm": {"ε1": -12, "ε2": 18}, "interband_ε2": {"0.5 eV": 61, "0.75 eV": 72, "1 eV": 48, "1.25 eV": 41, "1.5 eV": 34, "2 eV": 17, "3 eV": 9.4, "5 eV": 8.0}, "plasmonic_quality_−ε1/ε2_at_633_nm": 0.66, "colour_CIELAB": {"L*": 82, "a*": 1, "b*": 15, "C*": 15}, "sunlight_absorbed_by_an_opaque_piece_percent": 37, "daylight_through_a_10_nm_film_percent": 30, "absorption_of_a_small_sphere_in_water_um2_per_um3": {"400 to 700 nm": 22, "700 to 1350 nm": 3.9}, "mean_interband_ε2_from_800_to_2500_nm": 52}, "structure": {"cell": {"a": 6.97}, "sites": [["Y", "4a", 0, 0, 0], ["Ni", "16e", 0.6238, 0.6238, 0.6238], ["Cd", "4c", 0.25, 0.25, 0.25]], "relaxed_in": "r²SCAN", "starting_structure": "a calculated one from the Open Quantum Materials Database"}, "ground_state": {"method": "r²SCAN", "program": "dft", "energy_above_hull_meV_per_atom": 0, "magnetic_order": "ferromagnetic", "kind_of_order_is_decided_in_this_method": false}, "notes_on_the_results": {"notes": ["The mean ε₁ first rises through zero at 0.42 eV, but with an ε₂ of 73 that is too damped to count as a plasmon. The lowest zero that is sharp, or has little loss, is the plasmon at 8.78 eV.", "Up to 8 eV, the mean ε₂ of the transitions between bands has local peaks of 71 at 0.7 eV and 12 at 4.2 eV. It is already over 1 at 0.3 eV, the lowest energy that is looked at, so no onset is given. A clear window, in which it stays under 1 just above the plasmon, is looked for only where the plasmon lies under 5 eV.", "The absorption of a small sphere of it in water has no strong, clear peak between 0.5 and 5 eV, but rises to 57 μm² per μm³ by 5 eV. The sphere's plasmon needs ε₁ near −3.5 and a small ε₂.", "The remaining notes are on the crystal's structure and ground state.", "The magnetic order is undecided, since the lowest states are too close to rank with confidence. DFT often gives a metal weak moments that the real one lacks, so this one's may not be real."]}, "run_times": {"this_property": ["r²SCAN single point with independent-particle optics (6 atoms, 1,024 k-points, 52 empty bands, spin-polarised): 5.9 min on 4 vCPUs (AMD EPYC)."]}}